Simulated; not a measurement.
{"formula": "Co4Ni8Cu", "space_group": "C2/m", "property": "magnetocrystalline anisotropy and orbital moments", "method": {"name": "r²SCAN with spin–orbit coupling, in the projected form, by second variation, summed by tetrahedra, without the spins' canting", "program": "dft", "known_error": "On 20 ferromagnetic metals in our tests, given their measured structures and orders, it had the measured easy direction for 16 and the anisotropy constant within a factor of two for 10, but another order can reverse its sign. r²SCAN has no unique form for spins that can tilt. On 60 random magnets with small cells, in the DFT code but with smearing, older PAW data and coarser k-meshes, the spin–orbit part in its multicollinear form, which we trust less, differed from the projected form's by a median of 21%, and had the other sign for 6."}, "notes": ["The anisotropy field is 2K/M, the magnetic hardness is √(K/μ₀M²), and the bound on the energy product is for a coercivity as large as that field.", "The anisotropy is for 0 K, and includes the dipolar energy. We haven't tested the orbital moments against measurements.", "An element's sites are numbered as they come in the structure.", "The remaining notes are on the crystal's structure and ground state.", "r²SCAN puts the magnetic metals Cr, Fe and Co too low in energy beside many of their compounds, so one that has been made can seem unstable, most of all where that element is among its competing phases.", "r²SCAN can give a metal moments that are too large, or that the real one lacks, and can choose the wrong order."], "caution": "Some of these results are doubtful; see the notes after them.", "structure": {"cell": {"a": 7.664, "b": 3.544, "c": 10.244, "beta": 92.27}, "sites": [["Co", "4i", 0.1549, 0, 0.5367], ["Co", "4i", 0.3825, 0, 0.8434], ["Ni", "4i", 0.0768, 0, 0.7677], ["Ni", "4i", 0.2316, 0, 0.3089], ["Ni", "4i", 0.3079, 0, 0.0785], ["Ni", "4i", 0.4612, 0, 0.6156], ["Cu", "2a", 0, 0, 0]], "relaxed_in": "r²SCAN", "starting_structure": "a calculated one from the Alexandria database"}, "values": {"anisotropy_constant_MJ_per_m3": 0.076, "anisotropy_energy_meV_per_magnetic_atom": 0.0055, "easy_axis": "b", "hard_axis": "[1 0 −0.30]", "direction_is_clear_of_the_k_point_error": true, "anisotropy_field_T": 0.17, "magnetic_hardness_parameter": 0.28, "bound_on_the_energy_product_kJ_per_m3": 129, "spin_magnetisation_T": 1.12, "orbital_moments_μB": {"spins along b": {"Co1": 0.08, "Co2": 0.081, "Ni1": 0.053, "Ni2": 0.046, "Ni3": 0.052, "Ni4": 0.053, "Cu": 0.002}, "spins along [0.59 0 1]": {"Co1": 0.083, "Co2": 0.081, "Ni1": 0.053, "Ni2": 0.046, "Ni3": 0.052, "Ni4": 0.05, "Cu": 0.002}}}, "ground_state": {"method": "r²SCAN", "program": "dft", "energy_above_hull_meV_per_atom": 39, "magnetic_order": "ferromagnetic"}, "notes_on_the_results": {"notes": ["Spin–orbit coupling is added to the collinear state by second variation. In r²SCAN the spin moments within atomic spheres are Co1 2.02, Co2 2.08, Ni1 0.81, Ni2 0.72, Ni3 0.75, Ni4 0.78, Cu 0.04 μB. The magnetic atoms are taken to be those of Co1, Co2, Ni1, Ni2, Ni3 and Ni4.", "The easiest direction is b. Spins along [0.59 0 1] cost 0.0055 meV per magnetic atom more, and along [1 0 −0.30], the hardest, 0.0737. The barrier between the first two is K = 0.076 MJ/m³, to within about 0.034 from the k-points and how they are summed.", "In meV per magnetic atom, the energy along [0.59 0 1] less that along b is made of +0.0060 from spin–orbit coupling in second variation with smearing, −0.0022 from removing the smearing and +0.0017 from the dipolar fields between the atoms (without a sample's shape). Half the change in each element's spin–orbit energy is Co −0.0216, Ni +0.0262, Cu +0.0011. That splits what two elements cause together equally between them, and would add up to the first part if second order were exact.", "Orbital moments are means over a site's atoms, projected on orthogonalised (Löwdin) atomic orbitals, in second variation, and positive where parallel to the atom's spin.", "The elements' parts nearly cancel, so second variation may be far off a self-consistent result.", "The dipolar part is summed over the spin density of the run without spin–orbit coupling. It leaves out each atom's field on itself, taking an atom to be all the points that lie nearest to it.", "In its projected form, r²SCAN sees the spin density only along the direction that is being tested, so a tilt of the spins away from that direction has no exchange field. Symmetry lets the spins cant when they lie along some of these directions. The projected form leaves out the energy of that canting, which can exceed the whole anisotropy, and reverse its sign.", "The finest k-mesh has 2,304 points. The directions' energies are summed on it by tetrahedra, which have no smearing but converge more slowly with the k-mesh. The density, the spin and orbital moments and the elements' shares have a Gaussian smearing of 0.1 eV. The PAW data and the cutoff, of 561 eV, are the defaults of the DFT code."]}, "run_times": {"this_property": ["r²SCAN single point (13 atoms, 288 k-points, spin-polarised): 45 s on 8 vCPUs (Intel Xeon).", "NumPy and SciPy, dipolar sum over the spin density: 4 s on 8 vCPUs (Intel Xeon).", "r²SCAN single point with force-theorem magnetic anisotropy, continued from the converged state (13 atoms, 288 k-points, 2,304-point k-mesh for the non-self-consistent bands, spin-polarised): 5.7 min on 8 vCPUs (Intel Xeon).", "Together these used 52 vCPU-minutes."]}}